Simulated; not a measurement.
{"formula": "Mg2SnSiN4", "space_group": "I-42m", "property": "phonon spectrum", "method": {"name": "harmonic phonons by finite displacements in r²SCAN", "program": "The DFT code for the forces and phonopy 4.13 for the interpolation, with our own scripts for the force constants and sums", "known_error": "In our tests of r²SCAN on insulators without moments, the highest optical frequency at Γ, without any longitudinal shift, was typically 1.3% from the measured one (91 crystals) and the entropy at 298 K 1.2% (62), with nine in ten within about 6 and 4%, but one soft polar mode was 30% too low."}, "notes": ["The force constants are from frozen waves at 10 distinct wavevectors, on a superlattice that is at least 12 Å across.", "The LO–TO splitting is from Born charges and ε∞ found by perturbation theory with r²SCAN.", "The optical frequencies at Γ are without the shift of the longitudinal modes.", "The sums over the modes are given whether or not the crystal survives to each temperature, and leave out anharmonicity and thermal expansion.", "An instability between the calculated wavevectors could be missed, as could a weak one to a uniform strain.", "The Debye temperature is that of a Debye spectrum with the same mean frequency, and can lie far from the usual one, which rests on the sound waves.", "The dispersion's lines are in the reciprocal axes of the conventional cell, and run from Γ up to the wave that doubles the primitive cell. A point with * is interpolated, which is least sure for the lowest branches, and can make a real mode imaginary. At ζ = 0 the longitudinal modes have their shift for that direction.", "Wavevectors q are in the reciprocal axes of the conventional cell.", "The values leave out spin–orbit coupling.", "The remaining notes are on the crystal's structure and ground state.", "The gap in r²SCAN is typically 20 to 30% too narrow, by our tests."], "structure": {"cell": {"a": 4.511, "c": 9.482}, "sites": [["Mg", "4d", 0, 0.5, 0.25], ["Sn", "2a", 0, 0, 0], ["Si", "2b", 0, 0, 0.5], ["N", "8i", 0.2196, 0.2196, 0.3866]], "relaxed_in": "r²SCAN", "starting_structure": "a calculated one from the Alexandria database"}, "values": {"has_imaginary_modes": false, "highest_frequency_cm-1": 864, "optical_frequencies_at_gamma_cm-1": [212, 212, 231, 322, 362, 362, 418, 418, 471, 513, 530, 530, 575, 575, 610, 624, 624, 732, 732, 767, 779], "highest_longitudinal_frequency_at_gamma_cm-1": 864, "frequencies_at_zone_boundary_cm-1": {"q = (1/2, 1/2, 0)": [113, 121, 137, 181, 212, 245, 280, 330, 377, 391, 453, 468, 500, 527, 534, 536, 587, 623, 630, 646, 739, 741, 783, 818], "q = (0, 0, 1)": [115, 115, 154, 211, 211, 287, 314, 314, 321, 360, 446, 446, 533, 533, 541, 577, 577, 595, 644, 670, 735, 735, 803, 844], "q = (1/2, 0, 1/2)": [122, 160, 172, 216, 250, 280, 314, 317, 350, 360, 417, 428, 512, 520, 549, 572, 582, 614, 640, 651, 752, 766, 797, 817]}, "dispersion_cm-1": {"(ζ, 0, 0)": {"ζ = 0": [0, 0, 0, 212, 214, 231, 322, 362, 363, 418, 435, 471, 513, 530, 535, 575, 610, 621, 623, 624, 732, 767, 779, 861], "ζ = 1/4*": [83, 99, 127, 218, 228, 230, 310, 344, 351, 415, 424, 457, 517, 523, 541, 570, 598, 619, 626, 639, 745, 772, 772, 849], "ζ = 1/2": [120, 159, 166, 226, 259, 285, 307, 310, 317, 403, 414, 418, 512, 521, 548, 573, 580, 614, 641, 651, 752, 778, 781, 823], "ζ = 3/4*": [131, 137, 146, 231, 245, 288, 295, 314, 350, 360, 414, 437, 524, 532, 539, 565, 576, 615, 647, 655, 742, 773, 797, 817], "ζ = 1": [115, 115, 154, 211, 211, 287, 314, 314, 321, 360, 446, 446, 533, 533, 541, 577, 577, 595, 644, 670, 735, 735, 803, 844]}, "(ζ, ζ, 0)": {"ζ = 0": [0, 0, 0, 212, 214, 231, 322, 362, 363, 418, 435, 471, 513, 530, 535, 575, 610, 621, 623, 624, 732, 767, 779, 861], "ζ = 1/8*": [38, 68, 110, 207, 226, 234, 313, 342, 367, 422, 423, 465, 515, 529, 535, 569, 612, 614, 627, 634, 733, 768, 776, 857], "ζ = 1/4": [76, 122, 177, 196, 224, 273, 283, 295, 374, 409, 435, 454, 513, 528, 533, 557, 605, 618, 630, 642, 735, 760, 777, 844], "ζ = 3/8*": [104, 135, 157, 193, 223, 250, 264, 330, 359, 405, 448, 460, 506, 527, 533, 542, 595, 621, 629, 647, 738, 747, 781, 826], "ζ = 1/2": [113, 121, 137, 181, 212, 245, 280, 330, 377, 391, 453, 468, 500, 527, 534, 536, 587, 623, 630, 646, 739, 741, 783, 818]}, "(0, 0, ζ)": {"ζ = 0": [0, 0, 0, 212, 212, 236, 322, 362, 362, 418, 418, 510, 513, 530, 530, 575, 575, 610, 623, 674, 732, 732, 767, 864], "ζ = 1/4*": [45, 45, 65, 210, 210, 238, 317, 354, 354, 424, 424, 493, 517, 530, 530, 575, 575, 608, 630, 673, 733, 733, 772, 862], "ζ = 1/2": [83, 83, 118, 208, 208, 250, 304, 338, 338, 435, 435, 453, 526, 531, 531, 576, 576, 604, 639, 671, 734, 734, 783, 857], "ζ = 3/4*": [107, 107, 147, 209, 209, 284, 292, 321, 321, 401, 443, 443, 533, 533, 536, 577, 577, 598, 643, 670, 735, 735, 797, 849], "ζ = 1": [115, 115, 154, 211, 211, 287, 314, 314, 321, 360, 446, 446, 533, 533, 541, 577, 577, 595, 644, 670, 735, 735, 803, 844]}}, "density_of_states": {"bin_width_cm-1": 50, "percent_of_modes": [0, 1, 7, 4, 8, 7, 7, 4, 10, 1, 14, 7, 12, 1, 4, 8, 4, 0]}, "mean_frequency_cm-1": 462, "mean_frequency_by_element_cm-1": {"Mg": 352, "Sn": 187, "Si": 501, "N": 575}, "debye_temperature_of_the_mean_frequency_K": 886, "widest_gap_cm-1": 58, "branch_groups": [{"branches": 20, "range_cm-1": [0, 674], "kinetic_energy_percent": {"N": 45, "Mg": 30, "Sn": 15, "Si": 10}}, {"branches": 4, "range_cm-1": [732, 864], "kinetic_energy_percent": {"N": 75, "Si": 23}}], "zero_point_energy_meV_per_atom": 85.8, "vibrational_free_energy_meV_per_atom": {"50 K": 86, "100 K": 85, "200 K": 80, "298 K": 69, "600 K": 3, "1000 K": -137}, "vibrational_entropy_J_per_K_mol_atoms": {"50 K": 0.5, "100 K": 2.5, "200 K": 8.0, "298 K": 13.6, "600 K": 27.4, "1000 K": 39.3}, "isochoric_heat_capacity_J_per_K_mol_atoms": {"50 K": 1.4, "100 K": 4.8, "200 K": 11.7, "298 K": 16.6, "600 K": 22.2, "1000 K": 23.9}, "isochoric_specific_heat_at_298_K_J_per_g_K": 0.527, "mean_on_site_force_constant_N_per_m": {"Mg": 200, "Sn": 349, "Si": 491, "N": 298}, "rms_displacement_along_one_axis_at_298_K_Å": {"Mg": 0.068, "Sn": 0.06, "Si": 0.057, "N": 0.066}, "rms_displacement_along_one_axis_at_0_K_Å": {"Mg": 0.048, "Sn": 0.031, "Si": 0.04, "N": 0.05}, "rms_displacement_by_axis_at_298_K_Å": {"Mg": {"c": 0.066, "perpendicular to c": 0.07}, "Sn": {"c": 0.062, "perpendicular to c": 0.059}, "Si": {"c": 0.057, "perpendicular to c": 0.056}, "N": {"c": 0.065, "perpendicular to c": 0.067}}}, "ground_state": {"method": "r²SCAN", "program": "dft", "energy_above_hull_meV_per_atom": 74, "magnetic_order": "none"}, "notes_on_the_results": {"notes": ["The zone's boundary is listed only where a wave doubles the cell. The softest mode there has 80% of its kinetic energy on Sn and 12% on N, and moves the atoms mostly perpendicular to c. Sn moves furthest."]}, "run_times": {"this_property": ["r²SCAN single point, 11 runs (8 atoms, 256 k-points): 8 to 15 s each on 4 vCPUs (AMD EPYC), summing to 2.3 min.", "r²SCAN single point, 67 runs: from 7 s (16 atoms, 128 k-points) to 24 s (32 atoms, 64 k-points) on 16 vCPUs (AMD EPYC), summing to 17 min.", "r²SCAN DFPT permittivity and Born charges with their ground state (8 atoms, 147 k-points, further k-points of its own for the field's response): 7 s on 16 vCPUs (AMD EPYC).", "phonopy, phonon spectrum and thermal properties from given force constants (8 atoms): 5 s on 4 vCPUs (Intel Xeon).", "phonopy, phonon density of states from given force constants (8 atoms): 3 s on 4 vCPUs (Intel Xeon).", "phonopy, phonon dispersion from given force constants (8 atoms): 3 s on 4 vCPUs (Intel Xeon).", "Together these used 4.8 vCPU-hours."]}}